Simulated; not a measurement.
{"formula": "FeIr5", "space_group": "P-62m", "property": "magnetic ground state among collinear orders", "method": {"name": "r²SCAN", "program": "dft", "known_error": "On metals of V to Ni other than oxides and halides in our tests, it told rightly whether a magnet has a net moment or is an antiferromagnet in 82 of 96, made strong magnets' net moments 14% too large on average, and gave moments to 13 of 22 that have no magnetic order. Its competing phases and elements may have used any of our builds. Put on one zero, their energies agreed within 0.13 meV per atom in nine of ten, but about one magnetic run in fifty ended in another state."}, "notes": ["The moments are spins alone, and a site's is that within a sphere whose radius is about 0.4 of its atom's shortest bond.", "A label such as Ir1 counts that element's sites, in the structure's order.", "The values with spin–orbit coupling rest on a further run, with no atom moved and the spins started along c. All the others leave it out.", "r²SCAN puts the magnetic metals Cr, Fe and Co too low in energy beside many of their compounds, so one that has been made can seem unstable, most of all where that element is among its competing phases.", "Plain r²SCAN's moments in the antiferromagnetic metals that we tested were about right where the measured ones are large, but 1 to 2 μB too high where those are about 2 μB or less. Plain r²SCAN also gives moments, small or large, to many metals that have no magnetic order."], "caution": "Some of these results are doubtful; see the notes after them.", "structure": {"cell": {"a": 4.71, "c": 4.357}, "sites": [["Fe", "1a", 0, 0, 0], ["Ir", "2c", "1/3", "2/3", 0], ["Ir", "3g", 0.3333, 0, 0.5]], "relaxed_in": "r²SCAN", "starting_structure": "a calculated one from the Alexandria database"}, "values": {"magnetic_order": "antiferromagnetic", "kind_of_order_is_decided_in_this_method": true, "net_moment_μB_per_formula_unit": 0.0, "site_moments_μB": {"Fe": [3.2, -3.2], "Ir1": [0.05, -0.05]}, "with_spin_orbit": {"sizes_of_spin_moments_μB": {"Fe": 3.18}}, "without_it_on_the_same_k_points": {"sizes_of_spin_moments_μB": {"Fe": 3.2}}, "list_of_orders": [{"order": "the ground state's order (spins opposed in all of the Fe–Fe pairs at 4.36 Å and none at 4.71 Å)", "energy_meV_per_magnetic_atom": -34}, {"order": "parallel spins", "energy_meV_per_magnetic_atom": 0}, {"order": "spins opposed in all of the Fe–Fe pairs at 4.36 Å and 2/3 at 4.71 Å", "energy_meV_per_magnetic_atom": 0.3}, {"order": "spins opposed in none of the Fe–Fe pairs at 4.36 Å and 2/3 at 4.71 Å", "energy_meV_per_magnetic_atom": 65}]}, "ground_state": {"method": "r²SCAN", "program": "dft", "energy_above_hull_meV_per_atom": 69}, "notes_on_the_results": {"notes": ["By their coarse meshes of k-points, the list's energies can be several meV off.", "Another structure of this formula, one from Alexandria in space group Cmmm, lies 47 meV per atom below the crystal.", "Spins are opposed in all of the Fe–Fe pairs at 4.36 Å and in none at 4.71 Å. The spins form alternating (001) layers, 4.4 Å apart.", "This is the lowest state found from five collinear starts. The list's distances and energies, per Fe, are from rougher runs with fewer k-points, on the structure relaxed from parallel spins. With the two compared states relaxed and with the full k-points, this state lies 32 meV per Fe below parallel spins. The list leaves out the state without moments, which lies at +1066."]}}